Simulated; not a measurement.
{"formula": "LiYF4", "space_group": "I4_1/a", "property": "the elastic constants, and the bulk, shear and Young's moduli", "method": {"name": "small strains, starting from the crystal as relaxed in vdW-DF3-opt2", "program": "VASP 6.6.1", "run_in": "vdW-DF3-opt2", "as_run": ["VASP strained the relaxed crystal, in vdW-DF3-opt2."], "in_general": "The cell is strained slightly along each independent direction, its atoms are relaxed, and the elastic constants are read from the stresses, in the ground state's own method and magnetic order. The moduli are Hill's means for a dense polycrystal at 0 K. They say how a perfect crystal gives at first, and nothing of when it yields or breaks. Our DFT code, VASP or ABINIT gives the forces and stresses, and our own scripts fit the constants to them. Outside our DFT code they also relax the atoms, and they correct VASP's stress for its cutoff."}, "notes": ["VASP strained the relaxed crystal, in vdW-DF3-opt2."], "structure": {"origin_choice": 2, "cell": {"a": 5.169, "c": 10.744}, "sites": [["Li", "4a", 0, 0.25, 0.125], ["Y", "4b", 0, 0.25, 0.625], ["F", "16f", 0.1644, 0.0304, 0.794]], "relaxed_in": "vdW-DF3-opt2", "starting_structure": "a measured one from the Crystallography Open Database"}, "values": {"bulk_modulus_in_GPa": 85, "shear_modulus_in_GPa": 32, "Young's_modulus_in_GPa": 84}, "notes_on_the_results": {"notes": ["Elastic constants in GPa (atoms relaxed under strains of about 1%, x along a and y in the plane of a and b): C₁₁ = 121, C₁₂ = 57.7, C₁₃ = 62.6, C₃₃ = 163, C₄₄ = 38.3, C₆₆ = 22.8, C₁₆ = 13.1.", "A polycrystal, by Hill's mean: bulk modulus 84.6 GPa, shear modulus 31.5 GPa, Young's modulus 84.2 GPa, Poisson's ratio 0.33."]}, "run_times": {"this_calculation": ["The learned potential PET-OMat, finite-difference Hessian to precondition DFT's relaxation, 5 runs (12 atoms): 11 to 13 s each on 4 vCPUs (AMD EPYC), summing to 61 s.", "VASP, vdW-DF3-opt2 relaxation in a fixed cell for the elastic constants, 5 runs (12 atoms, 128 k-points): from 94 s (2 steps) to 24 min (12 steps) on 16 vCPUs, summing to 53 min.", "Together these used 14 vCPU-hours."]}}